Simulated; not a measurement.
{"formula": "Ca2Ge7O16", "space_group": "P-4b2", "property": "electronic permittivity and Born charges", "method": {"name": "HSE06 perturbation theory, with the ions held, on the structure from r²SCAN", "program": "dft", "known_error": "In our tests of HSE06 on 19 crystals without moments, the electronic permittivity was typically 2% from the measured one, and at worst 35% too low."}, "notes": ["Those differ slightly, which adds to the error of any difference between the runs, and can by itself fail a check.", "The indices and the reflectance, at normal incidence, hold well below the gap and above the vibrations, and the polarisability is by Clausius and Mossotti's relation.", "Tensors have x along a and y in the plane of a and b, and a Born tensor is that of the atom at its site's listed position, with a row for each direction of the field. An element's sites are numbered in the structure's order.", "The structure's stability wasn't tested in HSE06.", "The remaining notes are on the crystal's structure and ground state.", "The gap in r²SCAN is typically 20 to 30% too narrow, by our tests."], "caution": "Some of these results are doubtful; see the notes after them.", "structure": {"cell": {"a": 11.372, "c": 4.651}, "sites": [["Ca", "4g", 0.1648, 0.6648, 0], ["Ge", "2d", 0, 0.5, 0.5], ["Ge", "4g", 0.3664, 0.8664, 0], ["Ge", "8i", 0.0666, 0.1875, 0.4904], ["O", "8i", 0.001, 0.3833, 0.2519], ["O", "8i", 0.0279, 0.2806, 0.7759], ["O", "8i", 0.0678, 0.8598, 0.3387], ["O", "8i", 0.1698, 0.2343, 0.2311]], "relaxed_in": "r²SCAN", "starting_structure": "a measured one from the Crystallography Open Database"}, "values": {"electronic_permittivity": 3.17, "refractive_index": 1.78, "principal_refractive_indices": [1.781, 1.781, 1.781], "birefringence": 0.0, "reflectance_below_the_gap": 0.079, "electronic_polarisability_Å3_per_formula_unit": 30.2, "electronic_permittivity_tensor": [[3.17, 0, 0], [0, 3.17, 0], [0, 0, 3.17]], "born_charges_e": [{"site": "Ca", "mean": 2.52, "tensor": [[2.67, 0.34, 0.04], [0.34, 2.67, -0.04], [0, 0, 2.23]]}, {"site": "Ge1", "mean": 3.45, "tensor": [[3.26, -0.61, 0], [-0.61, 3.26, 0], [0, 0, 3.81]]}, {"site": "Ge2", "mean": 4.03, "tensor": [[3.69, -0.04, 0.09], [-0.04, 3.69, -0.09], [0.01, -0.01, 4.71]]}, {"site": "Ge3", "mean": 3.56, "tensor": [[3.55, -0.05, 0.4], [-0.04, 4.01, -0.25], [-0.42, -0.01, 3.12]]}, {"site": "O1", "mean": -1.98, "tensor": [[-1.89, 0.18, 0.21], [0.25, -1.93, -0.47], [0.2, -0.3, -2.13]]}, {"site": "O2", "mean": -1.91, "tensor": [[-1.64, -0.08, -0.11], [-0.08, -1.97, -0.6], [-0.03, -0.62, -2.13]]}, {"site": "O3", "mean": -1.85, "tensor": [[-2.69, -0.65, -0.01], [-0.69, -1.65, -0.18], [0.01, -0.09, -1.22]]}, {"site": "O4", "mean": -1.95, "tensor": [[-1.8, 0.04, 0.4], [0.05, -1.98, 0.51], [0.46, 0.47, -2.07]]}]}, "ground_state": {"method": "r²SCAN", "program": "dft", "energy_above_hull_meV_per_atom": 2, "magnetic_order": "none"}, "notes_on_the_results": {"notes": ["The field's k-mesh was a little too coarse. So HSE06's response is corrected by two thirds of the change that r²SCAN shows from that mesh to a converged one, since HSE06's electronic permittivity changed by about that share in our tests. Uncorrected, the mean electronic permittivity is 3.15."]}, "run_times": {"this_property": ["HSE06 single point (50 atoms, 4 k-points): 74 s on 16 vCPUs (Intel Xeon).", "HSE06 DFPT permittivity and Born charges with their ground state (50 atoms, 4 k-points): 13 min on 16 vCPUs (AMD EPYC).", "r²SCAN DFPT permittivity and Born charges with their ground state (50 atoms, 4 k-points): 2.0 min on 16 vCPUs (AMD EPYC).", "r²SCAN DFPT permittivity and Born charges with their ground state (50 atoms, 16 k-points, further k-points of its own for the field's response): 66 s on 16 vCPUs (AMD EPYC).", "Together these used 4.7 vCPU-hours."]}}